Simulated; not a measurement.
{"formula": "Sr4PtO6", "space_group": "R-3c", "property": "Seebeck coefficient against doping and temperature", "of": {"carriers": "holes"}, "method": {"name": "Boltzmann equation at a constant relaxation time, on HSE06's bands with spin–orbit coupling, as our own script fitted them to its levels and r²SCAN's", "program": "The DFT code and BoltzTraP2 26.3.1"}, "notes": ["BoltzTraP2 interpolated the bands from 119 k-points that symmetry leaves distinct, and misses further points near the edges by about 1 meV.", "Each mass is that of one parabolic band with as many holes and the same conductivity or Seebeck coefficient.", "The values without an axis are for grains of all orientations side by side.", "While one sign of carrier conducts, the coefficient depends on how the relaxation time changes with energy, and not on its length. The second set of values has scattering in proportion to the density of states, which in doped crystals missed measurements by more, nearly always falling short, and sometimes had the wrong sign.", "Doping only moves the Fermi level in the static crystal's bands, which is crude at 10²¹ per cm³. Phonon drag and polarons are left out, and whether the crystal can be so doped or so heated isn't calculated.", "The remaining notes are on the crystal's structure and ground state.", "In our tests on compounds of Rh, Ir, Pd, Pt or Au with oxygen or a halogen, the gap in r²SCAN was typically 30 to 50% narrower than HSE06's, which may itself be too wide."], "caution": "Some of these results are doubtful; see the notes after them.", "structure": {"cell": {"a": 9.749, "c": 11.913}, "sites": [["Sr", "6a", 0, 0, 0.25], ["Sr", "18e", 0.368, 0, 0.25], ["Pt", "6b", 0, 0, 0], ["O", "36f", 0.0272, 0.1852, 0.4]], "relaxed_in": "r²SCAN", "starting_structure": "a measured one from the Crystallography Open Database"}, "values": {"net_doping_per_cm3": [1e+18, 1e+19, 1e+20, 1e+21], "seebeck_coefficient_microvolt_per_K": {"300 K": [751, 553, 354, 155], "600 K": [787, 589, 390, 188], "900 K": [808, 610, 411, 210]}, "seebeck_coefficient_with_scattering_by_density_of_states_microvolt_per_K": {"300 K": [669, 471, 277, 117], "600 K": [767, 568, 371, 179], "900 K": [800, 602, 404, 206]}, "seebeck_coefficient_by_axis_microvolt_per_K": {"a": {"300 K": [743, 545, 347, 148], "600 K": [785, 587, 388, 187], "900 K": [811, 612, 414, 214]}, "c": {"300 K": [757, 559, 361, 161], "600 K": [789, 590, 392, 188], "900 K": [806, 608, 409, 206]}}, "conductivity_over_relaxation_time_1e18_per_ohm_m_s": {"300 K": [0.003, 0.029, 0.29, 2.5], "600 K": [0.0018, 0.018, 0.18, 1.6], "900 K": [0.0014, 0.014, 0.14, 1.3]}, "conductivity_over_relaxation_time_by_axis_1e18_per_ohm_m_s": {"a": {"300 K": [0.002, 0.02, 0.19, 1.6], "600 K": [0.0012, 0.012, 0.12, 1.0], "900 K": [0.00088, 0.0088, 0.087, 0.8]}, "c": {"300 K": [0.0049, 0.049, 0.48, 4.3], "600 K": [0.0031, 0.031, 0.31, 2.8], "900 K": [0.0023, 0.023, 0.23, 2.1]}}, "fermi_level_below_the_valence_band_top_eV": {"300 K": [-0.17, -0.11, -0.05, 0.02], "600 K": [-0.39, -0.27, -0.15, -0.03], "900 K": [-0.62, -0.45, -0.27, -0.08]}, "conductivity_mass_in_electron_masses": {"300 K": [9.5, 9.6, 9.7, 11], "600 K": [15, 15, 16, 17], "900 K": [21, 21, 21, 23]}, "seebeck_mass_in_electron_masses": {"300 K": [7.3, 7.3, 7.3, 6.4], "600 K": [4.9, 4.9, 4.8, 4.3], "900 K": [3.8, 3.8, 3.8, 3.5]}, "highest_power_factor_over_relaxation_time_1e10_W_per_m_K2_s": {"300 K": 6.4, "600 K": 5.8, "900 K": 5.5}, "doping_at_that_power_factor_per_cm3": {"300 K": 6e+20, "600 K": 9e+20, "900 K": 1e+21}, "seebeck_coefficient_at_that_power_factor_microvolt_per_K": {"300 K": 196, "600 K": 198, "900 K": 210}, "gap_of_these_bands_eV": 3.93}, "ground_state": {"method": "r²SCAN", "program": "dft", "energy_above_hull_meV_per_atom": 0, "magnetic_order": "none"}, "notes_on_the_results": {"notes": ["The holes are so heavy that they may hop rather than move in bands, which the calculation assumes.", "The bands are r²SCAN's, corrected by a fit to HSE06's own levels at 36 k-points. Near the edges the fit misses a point that is left out of it by about 1 meV, on average.", "The bands have a gap of 3.93 eV, against a gap of 2.62 eV in r²SCAN with spin–orbit coupling.", "Within 0.3 eV of their top, the valence bands have maxima at Γ (one valley) and at the zone-boundary point k = (0.5, 0.5, 0) (one valley, 0.03 eV lower). Here k is in the reciprocal axes of the conventional cell. Valleys with a barrier of under 15 meV between them count as one.", "The highest power factor is sought among the dopings of 10¹⁷ to 10²¹ per cm³ that give the coefficient the carriers' own sign, and leave the Fermi level within 0.5 eV of the gap. At 900 K it is still rising at one of those limits."], "on_the_method": {"known_error": "In our only tests with gaps over 1 eV in r²SCAN, on three oxides and TiCoSb, whose gaps reach 2.2 eV, it fell short of all 14 measured coefficients, typically by a third."}}, "run_times": {"this_property": ["r²SCAN+SOC single point with band energies, 6 runs (22 atoms, 32 k-points): from 13 s (bands at 5 k-points) to 75 s (bands at 57 k-points) on 16 vCPUs (AMD EPYC), summing to 4.0 min.", "Gaussian-process model of a hybrid's correction to the bands, 3 runs: 2 to 3 s each on 4 vCPUs (AMD EPYC), summing to 7 s.", "HSE06+SOC single point with band energies, 5 runs (22 atoms, 3×3×3 k-mesh, bands at 6 k-points, light settings): 2.1 to 2.5 min each on 32 vCPUs (AMD EPYC), summing to 11 min.", "BoltzTraP2, band interpolation and Boltzmann transport (22 atoms, 15 bands, 119 irreducible k-points): 7 s on 4 vCPUs (AMD EPYC).", "BoltzTraP2, band interpolation and search for valleys (22 atoms, 15 bands, 119 irreducible k-points): 4 s on 4 vCPUs (AMD EPYC).", "Together these used 7.1 vCPU-hours."]}}